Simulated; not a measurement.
{"formula": "Ag2GeS3", "space_group": "Cmc2_1", "property": "the band gap in LAK, TASK, mTASK or HLE17, semilocal stand-ins for a hybrid", "method": {"name": "a meta-GGA made for gaps, starting from the crystal as relaxed in r²SCAN", "program": "VASP 6.6.1", "settings": {"functional": "mTASK"}, "run_in": "mTASK", "in_general": "Each meta-GGA is self-consistent on the ground state's structure and magnetic order, without spin–orbit coupling. Against measured gaps, our mean signed errors for s–p semiconductors and for insulators over 4.5 eV were: TASK +0.1 and −0.5 eV, mTASK +0.4 and +0.5, LAK −0.2 and −2.4, HLE17 −0.3 and −1.7, and r²SCAN −0.6 and −2.5. All were low for oxides with empty d shells, and TASK averaged −0.7 in oxides and fluorides. VASP gives the levels, and our own scripts find the band edges. Any check in GPAW calls Libxc through a wrapper of our own for LAK and HLE17, and makes some of its PAW files afresh."}, "structure": {"cell": {"a": 11.814, "b": 7.04, "c": 6.451}, "sites": [["Ag", "8b", 0.1549, 0.1475, 0], ["Ge", "4a", 0, 0.3407, 0.4713], ["S", "4a", 0, 0.3592, 0.8348], ["S", "8b", 0.1565, 0.1956, 0.3889]], "relaxed_in": "r²SCAN", "starting_structure": "a calculated one from the Materials Project"}, "values": {"band_gap_in_mTASK_in_eV": 1.65, "excess_of_the_least_direct_gap_over_the_band_gap_in_mTASK_in_eV": 0.15}, "notes_on_the_results": {"notes": ["Band gap in mTASK, by VASP, on the structure that r²SCAN gave: 1.65 eV, indirect, from a point near k = (1, 0.22, 0.04) to Γ. The least direct gap is 1.80 eV, at Γ. Here k is in the reciprocal axes of the conventional cell.", "Band gap in r²SCAN itself, by our DFT code in the ground state: 0.94 eV, indirect, from a point near k = (1, 0.22, 0) to Γ."]}, "run_times": {"this_calculation": ["VASP, mTASK ground state and band-edge search (12 atoms, 72 k-points): 7.0 min on 16 vCPUs (AMD EPYC)."]}}